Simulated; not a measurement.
{"formula": "CuAlSnSe4", "space_group": "I-4", "property": "relaxed structure and formation energy", "method": {"name": "r²SCAN+rVV10", "program": "dft", "known_error": "On compounds with a large volume per atom in our tests, it missed measured formation enthalpies by 0.06 eV per atom and volumes by 1.7% on average. Its competing phases and elements may have used one too. Put on one zero, their energies agreed within 0.13 meV per atom in nine of ten, but about one magnetic run in fifty ended in another state."}, "notes": ["A learned potential took the relaxation's first steps, and DFT finished it. No distortion of lower symmetry was looked for, except any that an order of spins or orbitals brings, so the crystal may be unstable against one.", "The values with spin–orbit coupling rest on a further run, with no atom moved. All the others leave it out.", "The hull is built from a list of measured and predicted phases of these elements, in the same method. Most of those were relaxed by a learned potential and then loosely by DFT, which in a few left the potential's cell as it was.", "In our tests the cohesive energies of 22 transition metals missed by 0.4 eV per atom on average, and a compound carries its elements' errors in proportion.", "The formation energy is relative to fcc Cu, fcc Al, grey Sn and trigonal Se.", "Our list of phases has no other structure of this formula, so none was compared.", "The relaxed crystal is itself among the listed phases, one from the Materials Project.", "r²SCAN+rVV10 puts Cu's and Ag's filled d levels too high, so such a compound's gap is typically 0.6 to 1.1 eV too narrow, and can close."], "structure": {"cell": {"a": 5.561, "c": 11.12}, "sites": [["Cu", "2a", 0, 0, 0], ["Al", "2b", 0, 0, 0.5], ["Sn", "2c", 0, 0.5, 0.25], ["Se", "8g", 0.2257, 0.2719, 0.6244]], "relaxed_in": "r²SCAN+rVV10", "before_relaxation": {"source": "a calculated one from the Materials Project", "space_group": "I-4", "cell": {"a": 5.66, "c": 11.337}, "sites": [["Cu", "2a", 0, 0, 0], ["Al", "2b", 0, 0, 0.5], ["Sn", "2c", 0, 0.5, 0.25], ["Se", "8g", 0.2274, 0.2684, 0.6227]]}}, "values": {"formation_energy_eV_per_atom": -0.6, "energy_above_hull_meV_per_atom": 11, "cohesive_energy_eV_per_atom": 3.76, "band_gap_eV": 0.91, "gap_is_direct": true, "least_direct_gap_eV": 0.91, "density_g_per_cm3": 5.07, "volume_Å3_per_atom": 24.56, "magnetic_order": "none", "formation_energy_with_spin_orbit_eV_per_atom": -0.598, "band_gap_with_spin_orbit_eV": 0.87, "least_direct_gap_with_spin_orbit_eV": 0.87, "dimensions_of_bonding": 3, "is_polar": false, "nearest_neighbours_Å": {"Al–Se": 2.4, "Cu–Se": 2.42, "Sn–Se": 2.56}, "neighbours": {"Cu": "4 Se at 2.42 Å [CuSe₄ tetrahedron]", "Al": "4 Se at 2.40 Å [AlSe₄ tetrahedron]", "Sn": "4 Se at 2.56 Å [SnSe₄ tetrahedron, angles 107 to 114°]", "Se": "1 Al at 2.40 Å, 1 Cu at 2.42 Å and 1 Sn at 2.56 Å"}, "shortest_distances_of_other_pairs_Å": {"Cu–Sn": 3.93, "Al–Sn": 3.93, "Cu–Al": 3.93}, "lowest_mixture_of_other_formulas": [{"formula": "CuAlSe2", "space_group": "I-42d", "share_of_atoms": 0.571, "formation_energy_eV_per_atom": -0.737, "structure_is_from": "the Materials Project"}, {"formula": "SnSe2", "space_group": "P-3m1", "share_of_atoms": 0.429, "formation_energy_eV_per_atom": -0.443, "structure_is_from": "the Materials Project"}], "energy_above_that_mixture_meV_per_atom": 11}, "measured": ["Measured on CuAlSnSe4 (tetragonal): band gap 1.9 eV."], "notes_on_the_results": {"notes": ["Through its 4 Se, Cu shares corners with 4 Al and 4 Sn. Through its 4 Se, Al shares corners with 4 Cu and 4 Sn. Through its 4 Se, Sn shares corners with 4 Cu and 4 Al.", "No moments survive from a start with parallel spins.", "The band gap is direct, at Γ."]}, "run_times": {"relaxation_and_ground_state": ["r²SCAN+rVV10 single point, 4 runs (7 atoms): from 8 s (75 k-points) to 18 s (256 k-points) on 4 vCPUs (AMD EPYC), summing to 52 s.", "r²SCAN+rVV10 relaxation (7 atoms, 5×5×5 k-mesh, 5 steps): 20 s on 4 vCPUs (AMD EPYC).", "r²SCAN+rVV10 single point with band energies (7 atoms, 128 k-points, bands at 126 k-points): 12 s on 16 vCPUs (AMD EPYC).", "r²SCAN+rVV10 single point with band energies (7 atoms, 128 k-points, bands at 3 k-points): 8 s on 4 vCPUs (AMD EPYC).", "r²SCAN+rVV10+SOC single point with band energies (7 atoms, 75 k-points, bands at 8 k-points): 13 s on 16 vCPUs (AMD EPYC).", "Together these used 12 vCPU-minutes."]}}